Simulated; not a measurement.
{"formula": "RbMnPaS3", "space_group": "Cmcm", "property": "Bader charges", "method": {"name": "r²SCAN+rVV10, with Bader's analysis of the density", "program": "our DFT code", "known_error": "In our tests on over 100 crystals, our DFT code's and VASP's mean charges of an element differed by 0.01 e in the median, and by about 0.3 e at most, in perchlorates, where our DFT code's match a calculation with all the electrons."}, "notes": ["Sites are numbered by element in the order of the structure's list, and are given only where an element's atoms differ by 0.05 e or more.", "A Bader charge is not an oxidation state: in a salt it's usually smaller, and in an alloy it also counts how the atoms share the space.", "Our own script averages the atoms' charges, and gives any maximum of the density on a bond between two like atoms of a non-metal or metalloid to those atoms.", "Electrons between the atoms, as in an electride, count as an atom's unless the density has a maximum there.", "The values leave out spin–orbit coupling.", "The remaining notes are on the crystal's structure and ground state.", "Few compounds of Pa have been made, so a missing competing phase is likelier than usual.", "A partly filled 5f shell has several states in r²SCAN, and a calculation can end in one that is up to 0.1 eV per atom above the lowest, with another gap and another ranking of the magnetic orders.", "r²SCAN puts the filled 5f levels of protactinium too high and the empty ones too low, which can close a gap, and then makes its magnetic order unreliable.", "r²SCAN+rVV10 can give a metal moments that are too large, or that the real one lacks, and can choose the wrong order."], "caution": "The crystal's structure or ground state is in some doubt; see the notes after the results.", "structure": {"cell": {"a": 4.055, "b": 14.394, "c": 10.418}, "sites": [["Rb", "4c", 0, 0.2628, 0.25], ["Mn", "4c", 0, 0.5355, 0.25], ["Pa", "4a", 0, 0, 0], ["S", "4c", 0, 0.9458, 0.25], ["S", "8f", 0, 0.3766, 0.5582]], "relaxed_in": "r²SCAN+rVV10", "starting_structure": "a calculated one from the Alexandria database"}, "values": {"mean_charges_e": {"Rb": 0.83, "Mn": 0.9, "Pa": 2.06, "S": -1.26}, "charges_of_unlike_sites_e": {"S1": -1.32, "S2": -1.24}, "mean_basin_volumes_Å3": {"Rb": 27.3, "Mn": 13.3, "Pa": 20.2, "S": 30.4}}, "ground_state": {"method": "r²SCAN+rVV10", "program": "our DFT code", "energy_above_hull_meV_per_atom": 15, "magnetic_order": "ferrimagnetic", "kind_of_order_is_decided_in_this_method": false}, "notes_on_the_results": {"notes": ["The remaining notes are on the crystal's structure and ground state.", "The ground state's moments on protactinium are the spins alone, without the orbital moments that spin–orbit coupling brings. The real moments on protactinium, and their order, may be quite different, or they may vanish.", "The magnetic order is undecided, since the lowest states are too close to rank with confidence.", "The ground state's bands, in r²SCAN+rVV10, touch or overlap only slightly, and that functional can close a real gap.", "Spin–orbit coupling takes the ground state's density of states at the Fermi level from 0.11 to 0.19 per eV per atom."]}, "run_times": {"this_property": ["Our DFT code, r²SCAN+rVV10 single point with Bader charges (12 atoms, 288 k-points, spin-polarised): 53 s on 16 vCPUs (AMD EPYC)."]}}